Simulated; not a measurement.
{"formula": "NiUSe3", "space_group": "Pnma", "property": "surface energy and work function", "of": {"face": "(1 1 1)", "terminations": ["Se, with 2 Ni at 0.49 Å beneath it as cut", "Se, with Se at 0.36 Å and USe at 0.95 Å beneath it as cut"]}, "method": {"name": "r²SCAN on a slab", "program": "dft"}, "notes": ["The cut isn't flat, but goes round some atoms.", "The cut breaks 9.0 U–Se (2.91 to 3.05 Å) and 6.0 Ni–Se (2.37 to 2.96 Å) bonds per nm², for the two new faces together.", "The slab's two sides differ, so its energy and stress are their means, and any pair of numbers is in the order of the terminations.", "The slab is bare and stoichiometric. A learned potential (PET-OMat) chose its cut and starting positions, from which r²SCAN relaxed it, with its middle held.", "The values leave out spin–orbit coupling.", "The remaining notes are on the crystal's structure and ground state.", "A partly filled 5f shell has several states in r²SCAN, and a calculation can end in one that is up to 0.1 eV per atom above the lowest, with another gap and another ranking of the magnetic orders.", "The ground state's moments on uranium are the spins alone, without the orbital moments that spin–orbit coupling brings. The real moments on uranium, and their order, may be quite different, or they may vanish.", "r²SCAN puts the filled 5f levels of uranium too high and the empty ones too low, which can close a gap, and then makes its magnetic order unreliable.", "r²SCAN can give a metal moments that are too large, or that the real one lacks, and can choose the wrong order."], "caution": "Some of these results are doubtful; see the notes after them.", "structure": {"cell": {"a": 7.921, "b": 8.762, "c": 6.157}, "sites": [["Ni", "4a", 0, 0, 0], ["U", "4c", 0.1232, 0.25, 0.4274], ["Se", "4c", 0.4567, 0.25, 0.6366], ["Se", "8d", 0.1571, 0.5485, 0.6797]], "relaxed_in": "r²SCAN", "starting_structure": "a calculated one from the Materials Project", "slab": {"atoms": 60, "thickness_A": 12.8, "surface_cell": {"a": 10.03, "b": 10.71, "gamma": 69.3}}}, "values": {"mean_surface_energy_J_per_m2": null, "work_function_eV": null}, "ground_state": {"method": "r²SCAN", "program": "dft", "energy_above_hull_meV_per_atom": 45, "magnetic_order": "ferromagnetic", "kind_of_order_is_decided_in_this_method": false}, "notes_on_the_results": {"notes": ["The slab, or the cell that it's set against, may not have kept the crystal's state of spins and orbitals. So its figures are unreliable, and none is given as a value.", "The remaining notes are on the crystal's structure and ground state.", "Another structure of this formula, one built by analogy with a form of MnUSe₃, in space group Cmcm, lies 27 meV per atom below the crystal.", "The magnetic order is undecided, since the lowest states are too close to rank with confidence.", "The ground state's bands, in r²SCAN, touch or overlap only slightly, and that functional can close a real gap.", "Spin–orbit coupling takes the ground state's density of states at the Fermi level from 0.08 to 0.14 per eV per atom."], "on_the_method": {"known_error": "None applies, since it gives no value."}}, "run_times": {"this_property": ["The learned potential PET-OMat, first guess at the structure, which DFT may not use (20 atoms): 10 s on 4 vCPUs (AMD EPYC).", "The learned potential PET-OMat, screening and relaxations of candidate slabs, 4 runs (at most 96 atoms): from 65 s (1 face) to 7.0 min (12 faces) on 16 vCPUs (AMD EPYC), summing to 11 min.", "r²SCAN relaxation in a fixed cell, 5 runs (spin-polarised, cell with vacuum): from 6.9 min (60 atoms, 20 k-points, 7 steps) to 34 min (60 atoms, 16 k-points, 11 steps) on 16 vCPUs (Intel Xeon), summing to 93 min.", "r²SCAN single point, 8 runs (spin-polarised): from 2.6 min (20 atoms, 504 k-points) to 30 min (60 atoms, 36 k-points, cell with vacuum) on 16 vCPUs (Intel Xeon), summing to 95 min.", "Together these used 53 vCPU-hours.", "These runs were for 5 cuts of its faces together."]}}